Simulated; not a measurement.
{"formula": "La2FeAl", "space_group": "Cm", "property": "relaxed structure and formation energy", "method": {"name": "r²SCAN", "program": "dft", "known_error": "On magnetic metals in our tests, it missed measured formation enthalpies by 0.08 eV per atom and volumes by 2% on average. Its competing phases and elements may have used any of our builds. Put on one zero, their energies agreed within 0.13 meV per atom in nine of ten, but about one magnetic run in fifty ended in another state."}, "notes": ["A learned potential took the relaxation's first steps, and DFT finished it. No distortion of lower symmetry was looked for, except any that an order of spins or orbitals brings, so the crystal may be unstable against one.", "The hull is built from a list of measured and predicted phases of these elements, in the same method. Most of those were relaxed by a learned potential and then loosely by DFT, which in a few left the potential's cell as it was.", "In our tests the cohesive energies of 22 transition metals missed by 0.4 eV per atom on average, and a compound carries its elements' errors in proportion.", "The states at the Fermi level are averaged over about 0.1 eV.", "A label such as La1 counts that element's sites, in the structure's order.", "The formation energy is relative to double hcp La, ferromagnetic bcc Fe and fcc Al.", "Our list of phases has no other structure of this formula, so none was compared.", "r²SCAN puts the magnetic metals Cr, Fe and Co too low in energy beside many of their compounds, so one that has been made can seem unstable, most of all where that element is among its competing phases. In our tests, the formation energies of CoSb, Co₂P, Zr₂Co, HfCo₂, FeGe, FeSi and Cr₃Si lay about 0.1 to 0.2 eV per atom above measured ones, but those of Pt's alloys with Cr or Fe (CrPt₃, FePt, FePt₃ and Fe₃Pt) lay about as far below.", "r²SCAN can give a metal moments that are too large, or that the real one lacks, and can choose the wrong order."], "caution": "Some of these results are doubtful; see the notes after them.", "structure": {"cell": {"a": 8.334, "b": 3.625, "c": 7.726, "beta": 106.78}, "sites": [["La", "2a", 0, 0, 0], ["La", "2a", 0.1466, 0, 0.5516], ["Fe", "2a", 0.4744, 0, 0.2713], ["Al", "2a", 0.7743, 0, 0.2785]], "relaxed_in": "r²SCAN", "before_relaxation": {"source": "a calculated one from the Alexandria database", "space_group": "Cm", "cell": {"a": 8.326, "b": 3.732, "c": 7.449, "beta": 108.28}, "sites": [["La", "2a", 0, 0, 0], ["La", "2a", 0.1528, 0, 0.5409], ["Fe", "2a", 0.4832, 0, 0.2681], ["Al", "2a", 0.7816, 0, 0.2709]]}}, "values": {"formation_energy_eV_per_atom": -0.016, "energy_above_hull_meV_per_atom": 230, "cohesive_energy_eV_per_atom": 4.05, "band_gap_eV": 0.0, "states_at_fermi_level_per_eV_per_atom": 0.47, "unenhanced_sommerfeld_coefficient_mJ_per_K2_per_mol_of_atoms": 1.11, "density_g_per_cm3": 5.36, "volume_Å3_per_atom": 27.94, "magnetic_order": "ferromagnetic", "kind_of_order_is_decided_in_this_method": false, "net_moment_μB_per_formula_unit": 1.32, "dimensions_of_bonding": 3, "is_polar": true, "nearest_neighbours_Å": {"Fe–Al": 2.47, "La–Fe": 2.83}, "neighbours": {"La1": "2 Fe at 2.83 Å (80° apart), 3 Al (2 at 3.21 and 1 at 3.24 Å) and 4 La (2 at 3.63, 1 at 3.99 and 1 at 4.08 Å) [1 more Fe at 3.90 Å]", "La2": "2 Fe at 2.87 Å (78° apart), 3 Al (2 at 3.19 and 1 at 3.21 Å) and 4 La (2 at 3.63, 1 at 3.99 and 1 at 4.08 Å) [1 more Fe at 3.95 Å]", "Fe": "3 Al (2 at 2.47 and 1 at 2.48 Å) and 4 La (2 at 2.83 and 2 at 2.87 Å)", "Al": "3 Fe (2 at 2.47 and 1 at 2.48 Å) and 6 La (2 at 3.19, 3 at 3.21 and 1 at 3.24 Å)"}, "shortest_distances_of_other_pairs_Å": {"Fe–Fe": 3.63, "Al–Al": 3.63}, "lowest_mixture_of_other_formulas": [{"formula": "La3Al", "space_group": "P6_3/mmc", "share_of_atoms": 0.5, "formation_energy_eV_per_atom": -0.259, "structure_is_from": "the Materials Project"}, {"formula": "LaAl", "space_group": "Cmcm", "share_of_atoms": 0.25, "formation_energy_eV_per_atom": -0.466, "structure_is_from": "the Materials Project"}, {"formula": "Fe", "share_of_atoms": 0.25}], "energy_above_that_mixture_meV_per_atom": 230}, "notes_on_the_results": {"notes": ["The magnetic order is undecided, since the lowest states are too close to rank with confidence."]}, "run_times": {"relaxation_and_ground_state": ["The learned potential PET-OMat, first guess at the structure, which DFT may not use (4 atoms): 11 s on 4 vCPUs (AMD EPYC).", "r²SCAN single point, 7 runs: from 9 s (4 atoms, 480 k-points, light settings) to 37 s (4 atoms, 384 k-points, spin-polarised, light settings) on 4 vCPUs, summing to 2.7 min.", "r²SCAN single point, 13 runs (spin-polarised): from 14 s (8 atoms, 240 k-points, light settings) to 2.4 min (16 atoms, 576 k-points) on 16 vCPUs, summing to 10 min.", "r²SCAN relaxation, 6 runs (spin-polarised): from 29 s (8 atoms, 160 k-points, 5 steps) to 3.1 min (4 atoms, 2,304 k-points, 5 steps) on 16 vCPUs, summing to 11 min.", "r²SCAN single point with band energies (4 atoms, 2,304 k-points, bands at 546 k-points, spin-polarised): 41 s on 16 vCPUs (AMD EPYC).", "Together these used 6.0 vCPU-hours."]}}